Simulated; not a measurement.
{"material": "amorphous SiO₂/largely crystalline HfO₂ with an oxide layer of 50% B and 50% P", "family": "dipole layers between amorphous silica and largely crystalline hafnia", "design": {"dopant": "P", "codopant": "B", "share": 50}, "added_cations_1e14_per_cm2": {"B": 3.63, "P": 3.63}, "method": "Learned potentials made this structure. NEP89 quenched the two films, and PET-MAD relaxed them, and then, with every mass set to 25 u, melted the middle of the stack at 5000 K, held it at 3200 K for 4.5 ps, cooled it to 1400 K in 9 ps and then to 100 K, and relaxed it. r²SCAN at 500 eV (PAW, Γ point, dipole correction) then relaxed it for up to 12 steps, towards 0.12 eV/Å. Atoms tagged 0 stayed where the potentials put them, and those tagged 2 moved as one body. The undoped stacks' and crystalline oxides' values were calculated beforehand in the DFT code, with the same PAW files. A threshold shift is the vacuum step of a blank, which is the same stack with a layer of HfO₂, less this stack's. In trials with P alone, no chain of bonds joined the silica to the hafnia in 3 of 16 cells. The shift of such a cell is that of two separate faces with the oxide between them, and not of a bonded gate stack.", "check_against_measurements": "This method missed its check: for six elements, differences between mean shifts were 0.32 V off, where 0.25 was allowed and predicting no change gives 0.44. That supports a large change's direction, and not its size. The other quantities are unchecked. No measured shift was compared for B. No measured shift was compared for P.", "limits": "There is no silicon channel, gate metal or fixed charge, and the layer was put at the interface by hand. The potentials have no explicit long-range electrostatics. PET-MAD's energies favour large dipoles more than r²SCAN's do, so it probably exaggerates differences between layers. The slab's free faces can set its gap. The melt's height is fixed by an assumed volume for each oxide, which the added thickness mostly repeats.", "note": "This is one small glass. Its step scatters from glass to glass by 0.6 to 1.2 V, depending on the layer, so only the mean of many is a prediction. A state's shares are as the DFT code divides it among the atoms, and another division would give other shares.", "zero_of_the_shifts": "The blank only adds HfO₂ to HfO₂, which should shift nothing, yet its vacuum step lies 0.26 ± 0.05 V from that of the stack with no layer, for an unknown cause. So the zero of these shifts is unsure by about that much, and those from the blank were mostly more negative than the measured ones.", "threshold_shift_of_all_cells_V": {"mean": -0.343, "standard_error": 0.113, "cells": 126, "mean_from_the_stack_with_no_layer": -0.078}, "r2SCAN": {"vacuum_step_hafnia_less_silica_eV": -0.157, "slab_gap_eV": 4.092, "highest_filled_state_shares": {"Si": 0.0, "O": 0.96, "Hf": 0.04, "P": 0.0, "B": 0.0}, "lowest_empty_state_shares": {"Si": 0.0, "O": 0.37, "Hf": 0.6, "P": 0.01, "B": 0.01}, "threshold_shift_V": -1.261, "largest_force_left_eV_per_angstrom": 0.091, "dopants": {"B": {"effective_coordination_number": 2.9, "oxygen_bond_angstrom": 1.365, "share_of_its_oxygens_on_Si": 0.3, "share_of_its_oxygens_on_Hf": 0.5}, "P": {"effective_coordination_number": 3.89, "oxygen_bond_angstrom": 1.537, "share_of_its_oxygens_on_Si": 0.31, "share_of_its_oxygens_on_Hf": 0.56}}, "Si_O_Si_bridges": 43, "oxygens_on_one_Si": 10, "O_O_bonds": 0}, "structure_from_the_learned_potentials": {"cell_angstrom": [10.5, 10.5, 30.0], "elements": "Si O O Si Si Si Si O O Si Si O Si O O O O O O Si O O Si O O O O Si O Si O Si O O O O O O Si O O O Si O Si O Si Si O Si O Si Si O O Si O O O O O O O Si O Si O O O O O O O O O Hf Hf Hf O O O Hf O Hf O Hf O Hf Hf Hf O O O Hf O O Hf Hf O O Hf Hf O O O Hf O O Hf O O Hf O O O O O Hf Hf O O Hf O O Hf O O Hf Hf O O O O O O O O O O O Hf O O O O O O P B O O O B O O B O P P O O O O O O P O B", "tags": "000110000011010101110110011001011111011101001111100011011110010010101010121212222212222122112112112121211122111211212122112212222111211211211122111111111111111111111111", "positions_angstrom": [[0.76, 0.581, 6.148], [4.452, 4.374, 8.314], [8.65, 3.185, 7.037], [3.15, 4.533, 14.238], [9.732, 3.576, 10.686], [4.683, 7.5, 6.847], [5.706, 1.906, 6.24], [0.191, 9.733, 6.854], [2.17, 0.05, 5.495], [8.631, 1.666, 6.448], [6.065, 7.12, 10.8], [4.445, 7.178, 10.582], [9.533, 9.768, 7.997], [7.465, 9.934, 14.869], [4.379, 6.017, 6.234], [8.507, 2.478, 10.7], [1.183, 1.844, 7.073], [1.802, 0.038, 10.946], [9.018, 4.38, 14.773], [7.381, 2.191, 11.873], [5.341, 3.475, 5.976], [5.704, 10.113, 9.533], [5.93, 4.7, 12.794], [3.704, 10.429, 7.75], [3.813, 7.754, 8.203], [4.357, 10.15, 11.795], [0.756, 3.038, 11.012], [9.352, 4.511, 7.64], [2.787, 3.875, 6.337], [1.061, 9.349, 15.942], [4.206, 8.718, 5.857], [9.34, 3.407, 13.537], [10.299, 9.788, 9.428], [6.773, 4.798, 14.172], [8.165, 2.322, 13.287], [6.825, 0.694, 11.666], [7.197, 1.58, 5.697], [6.466, 8.555, 11.479], [3.18, 4.386, 9.366], [6.343, 5.916, 11.826], [8.646, 0.603, 7.69], [3.311, 3.99, 10.92], [1.56, 3.396, 7.284], [2.054, 3.38, 8.83], [3.165, 7.29, 9.585], [2.008, 3.99, 13.233], [2.172, 3.23, 11.818], [3.23, 0.684, 11.267], [1.904, 8.167, 10.082], [7.62, 7.162, 7.996], [9.89, 1.242, 5.454], [4.726, 0.668, 8.78], [5.853, 10.01, 11.156], [2.858, 1.846, 12.295], [8.622, 8.436, 7.993], [0.861, 9.312, 10.546], [7.006, 6.878, 9.491], [3.86, 1.386, 9.93], [4.414, 4.878, 13.312], [9.582, 4.357, 9.237], [0.354, 4.46, 7.005], [10.468, 8.851, 11.836], [4.675, 0.869, 5.52], [4.265, 4.461, 6.689], [9.506, 4.303, 12.176], [3.661, 10.243, 6.125], [2.509, 5.847, 9.345], [8.454, 5.859, 7.412], [4.114, 6.994, 15.816], [5.608, 1.663, 7.857], [6.206, 3.318, 11.965], [6.298, 7.531, 7.109], [4.892, 1.417, 20.666], [6.578, 1.575, 24.543], [5.26, 9.333, 15.929], [5.14, 1.574, 23.018], [5.728, 1.512, 18.852], [10.395, 5.069, 23.013], [6.252, 10.323, 22.731], [9.022, 5.068, 24.482], [3.726, 6.829, 22.538], [10.39, 1.574, 23.014], [6.72, 0.724, 16.77], [5.137, 8.575, 23.023], [3.724, 10.327, 22.535], [7.725, 10.322, 24.115], [8.984, 3.314, 22.53], [3.701, 6.67, 20.407], [7.728, 6.822, 24.116], [7.728, 3.319, 24.113], [9.411, 1.096, 15.734], [7.719, 5.176, 20.64], [3.766, 8.579, 24.495], [9.098, 6.762, 20.368], [2.318, 5.557, 19.798], [8.978, 6.824, 22.531], [3.561, 10.263, 20.441], [8.885, 10.266, 20.455], [1.326, 8.574, 24.542], [10.206, 5.098, 20.941], [2.475, 6.824, 24.12], [8.988, 3.506, 20.334], [6.261, 3.322, 22.722], [5.08, 5.214, 20.751], [8.069, 6.088, 18.431], [0.905, 5.2, 18.381], [1.011, 3.322, 22.722], [6.583, 5.07, 24.543], [1.01, 8.983, 19.14], [4.997, 8.587, 20.916], [4.276, 2.24, 17.557], [2.477, 3.322, 24.117], [9.734, 10.065, 18.596], [2.732, 8.36, 19.921], [1.004, 6.824, 22.729], [7.304, 8.561, 17.42], [1.002, 10.325, 22.729], [6.311, 5.068, 19.209], [2.473, 10.325, 24.119], [9.018, 8.574, 24.486], [2.283, 5.807, 14.791], [6.186, 8.788, 19.266], [3.768, 1.574, 24.492], [3.733, 3.32, 22.534], [5.986, 7.458, 16.317], [6.253, 6.825, 22.732], [1.331, 5.071, 24.543], [10.389, 8.574, 23.015], [5.144, 5.071, 23.019], [5.4, 7.011, 18.607], [5.419, 0.991, 14.535], [10.234, 8.718, 20.899], [8.974, 10.324, 22.529], [10.154, 3.703, 18.81], [7.268, 0.194, 19.284], [6.578, 8.573, 24.546], [1.754, 0.185, 19.969], [0.098, 2.38, 13.986], [1.325, 1.577, 24.544], [9.593, 1.594, 20.807], [8.583, 10.099, 16.99], [2.376, 3.921, 17.555], [3.772, 5.073, 24.488], [9.018, 1.569, 24.488], [1.165, 0.261, 15.002], [9.921, 5.642, 16.941], [6.912, 7.646, 14.574], [6.049, 0.087, 15.489], [8.66, 5.81, 17.21], [2.019, 6.662, 17.155], [4.753, 10.159, 18.761], [3.716, 3.669, 15.512], [7.667, 8.688, 14.218], [1.716, 9.546, 17.355], [0.112, 7.063, 19.053], [7.812, 4.965, 15.011], [9.868, 0.122, 13.328], [2.59, 6.931, 15.812], [10.344, 0.954, 14.556], [7.599, 5.682, 16.195], [1.956, 8.201, 15.144], [9.982, 9.006, 16.007], [7.001, 3.116, 19.185], [7.766, 8.376, 20.395], [4.878, 4.603, 17.598], [3.792, 3.625, 17.112], [8.682, 8.546, 13.314], [9.676, 9.319, 12.83]]}, "structure_after_r2SCAN": {"cell_angstrom": [10.5, 10.5, 30.0], "elements": "Si O O Si Si Si Si O O Si Si O Si O O O O O O Si O O Si O O O O Si O Si O Si O O O O O O Si O O O Si O Si O Si Si O Si O Si Si O O Si O O O O O O O Si O Si O O O O O O O O O Hf Hf Hf O O O Hf O Hf O Hf O Hf Hf Hf O O O Hf O O Hf Hf O O Hf Hf O O O Hf O O Hf O O Hf O O O O O Hf Hf O O Hf O O Hf O O Hf Hf O O O O O O O O O O O Hf O O O O O O P B O O O B O O B O P P O O O O O O P O B", "tags": "000110000011010101110110011001011111011101001111100011011110010010101010121212222212222122112112112121211122111211212122112212222111211211211122111111111111111111111111", "positions_angstrom": [[0.76, 0.581, 6.148], [4.452, 4.374, 8.314], [8.65, 3.185, 7.037], [3.276, 4.785, 14.163], [9.754, 3.646, 10.705], [4.683, 7.5, 6.847], [5.706, 1.906, 6.24], [0.191, 9.733, 6.854], [2.17, 0.05, 5.495], [8.631, 1.666, 6.448], [6.138, 7.224, 10.82], [4.518, 7.223, 10.592], [9.533, 9.768, 7.997], [7.587, 10.179, 14.729], [4.379, 6.017, 6.234], [8.558, 2.523, 10.752], [1.183, 1.844, 7.073], [1.857, 0.135, 10.772], [9.1, 4.571, 14.744], [7.399, 2.306, 11.913], [5.341, 3.475, 5.976], [5.712, 10.137, 9.54], [6.042, 4.875, 12.809], [3.704, 10.429, 7.75], [3.813, 7.754, 8.203], [4.363, 10.22, 11.793], [0.788, 3.167, 11.05], [9.352, 4.511, 7.64], [2.787, 3.875, 6.337], [1.214, 9.629, 15.788], [4.206, 8.718, 5.857], [9.357, 3.588, 13.505], [10.311, 9.771, 9.416], [6.83, 4.981, 14.219], [8.186, 2.484, 13.322], [6.803, 0.829, 11.665], [7.197, 1.58, 5.697], [6.515, 8.669, 11.479], [3.191, 4.378, 9.376], [6.525, 6.07, 11.854], [8.646, 0.603, 7.69], [3.369, 3.97, 10.914], [1.56, 3.396, 7.284], [2.054, 3.38, 8.83], [3.22, 7.298, 9.614], [2.146, 4.116, 13.238], [2.211, 3.299, 11.855], [3.248, 0.758, 11.246], [1.973, 8.199, 10.096], [7.62, 7.162, 7.996], [9.89, 1.242, 5.454], [4.726, 0.668, 8.78], [5.869, 10.11, 11.169], [2.817, 1.872, 12.303], [8.622, 8.436, 7.993], [0.933, 9.365, 10.506], [7.034, 6.929, 9.493], [3.92, 1.455, 9.925], [4.505, 5.132, 13.196], [9.582, 4.357, 9.237], [0.354, 4.46, 7.005], [10.626, 8.971, 11.854], [4.675, 0.869, 5.52], [4.265, 4.461, 6.689], [9.482, 4.461, 12.128], [3.661, 10.243, 6.125], [2.551, 5.855, 9.4], [8.454, 5.859, 7.412], [4.25, 7.288, 15.625], [5.608, 1.663, 7.857], [6.275, 3.484, 11.98], [6.298, 7.531, 7.109], [5.182, 1.804, 20.51], [6.851, 1.985, 24.392], [5.412, 9.62, 15.851], [5.413, 1.984, 22.866], [6.0, 1.888, 18.704], [10.668, 5.479, 22.862], [6.525, 10.733, 22.579], [9.296, 5.478, 24.33], [3.999, 7.239, 22.386], [10.663, 1.984, 22.863], [6.888, 1.042, 16.597], [5.41, 8.985, 22.872], [3.997, 10.737, 22.383], [7.998, 10.732, 23.964], [9.257, 3.724, 22.378], [3.962, 7.071, 20.269], [8.001, 7.232, 23.964], [8.001, 3.729, 23.962], [9.548, 1.358, 15.596], [7.97, 5.57, 20.532], [4.04, 8.989, 24.344], [9.348, 7.166, 20.235], [2.569, 5.964, 19.696], [9.251, 7.234, 22.379], [3.821, 10.659, 20.294], [9.162, 10.657, 20.302], [1.599, 8.984, 24.391], [10.479, 5.496, 20.745], [2.748, 7.234, 23.968], [9.233, 3.885, 20.189], [6.534, 3.732, 22.57], [5.338, 5.613, 20.612], [8.322, 6.494, 18.336], [1.118, 5.572, 18.32], [1.284, 3.732, 22.571], [6.856, 5.48, 24.392], [1.283, 9.36, 18.973], [5.259, 8.993, 20.771], [4.522, 2.635, 17.481], [2.75, 3.732, 23.965], [9.991, 10.408, 18.441], [3.024, 8.759, 19.72], [1.277, 7.234, 22.578], [7.486, 8.875, 17.273], [1.275, 10.735, 22.577], [6.581, 5.445, 19.101], [2.746, 10.735, 23.968], [9.292, 8.984, 24.334], [2.399, 6.076, 14.65], [6.445, 9.17, 19.135], [4.041, 1.984, 24.34], [4.006, 3.73, 22.382], [6.094, 7.74, 16.264], [6.526, 7.235, 22.58], [1.604, 5.481, 24.391], [10.662, 8.984, 22.864], [5.417, 5.481, 22.867], [5.619, 7.386, 18.49], [5.542, 1.23, 14.392], [10.508, 9.124, 20.742], [9.247, 10.734, 22.377], [10.365, 4.051, 18.645], [7.571, 0.561, 19.051], [6.852, 8.983, 24.394], [2.018, 0.565, 19.798], [0.168, 2.593, 13.813], [1.599, 1.987, 24.392], [9.851, 1.987, 20.654], [8.749, 10.416, 16.904], [2.622, 4.31, 17.502], [4.045, 5.483, 24.336], [9.291, 1.979, 24.337], [1.293, 0.514, 14.808], [10.132, 5.983, 16.819], [7.006, 7.88, 14.511], [6.199, 0.356, 15.357], [8.88, 6.16, 17.111], [2.183, 6.99, 17.004], [5.03, 10.549, 18.626], [3.916, 4.003, 15.442], [7.77, 8.906, 14.144], [1.941, 9.872, 17.157], [0.356, 7.454, 18.914], [7.911, 5.185, 15.009], [9.943, 0.318, 13.208], [2.728, 7.222, 15.643], [10.451, 1.173, 14.405], [7.768, 5.962, 16.154], [2.076, 8.474, 14.964], [10.136, 9.303, 15.891], [7.273, 3.5, 19.05], [8.025, 8.79, 20.263], [5.119, 5.008, 17.461], [4.024, 4.012, 17.036], [8.789, 8.721, 13.25], [9.788, 9.485, 12.782]]}, "run_times": ["melt and quench of 2 cells with the learned potential PET-MAD, 64 runs (168 atoms): 2,124 to 6,098 s each on 4 vCPUs (AMD EPYC, Intel Xeon).", "r²SCAN relaxation, 128 runs (168 atoms): 118 to 1,279 s each on 16 vCPUs (AMD EPYC, Intel Xeon).", "HSE06 single point, 4 runs (168 atoms): 417 to 1,063 s each on 16 vCPUs (AMD EPYC, Intel Xeon)."]}